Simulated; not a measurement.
{"formula": "Na4Tl3InO8", "space_group": "R-3m", "property": "effective masses", "method": {"name": "r²SCAN without spin–orbit coupling or phonons, as the bare bands' conductivity masses, averaged over each edge's carriers at 300 K", "program": "The DFT code and BoltzTraP2 26.3.1", "known_error": "We have no test on bands as narrow as its holes', whose masses depend strongly on the functional, and whose real carriers often hop as small polarons, while in our tests the electrons' masses of 12 semiconductors were 8% off HSE06's."}, "notes": ["A carrier's mass is the harmonic mean over directions.", "The distance to the next band is the least at one k-point, among the states within 0.1 eV of the edge.", "Spin–orbit coupling on its heavy atoms can change the masses markedly.", "The calculated cell is nearly 4 copies of a smaller one. That folds the bands, so the next band can be the same one, brought from another wavevector.", "The remaining notes are on the crystal's structure and ground state.", "The gap of an oxide of Zn, Cd, In or tetravalent Sn in r²SCAN is often half the real one."], "values": {"electron_mass_mₑ": 0.28, "electron_masses_by_direction_mₑ": {"in the ab plane": 0.27, "along c": 0.31}, "electron_density_of_states_mass_mₑ": 0.27, "effective_density_of_conduction_states_at_300_K_per_cm3": 3.6e+18, "distance_to_the_next_conduction_band_eV": 2.65, "hole_mass_mₑ": 3.5, "hole_masses_by_direction_mₑ": {"in the ab plane": 2.5, "along c": 18}, "hole_density_of_states_mass_mₑ": 7.4, "effective_density_of_valence_states_at_300_K_per_cm3": 5e+20, "distance_to_the_next_valence_band_eV": 0.0}, "structure": {"cell": {"a": 6.671, "c": 16.4}, "sites": [["Na", "3a", 0, 0, 0], ["Na", "9e", 0.5, 0, 0], ["Tl", "9d", 0.5, 0, 0.5], ["In", "3b", 0, 0, 0.5], ["O", "6c", 0, 0, 0.2423], ["O", "18h", 0.1612, 0.8388, 0.5738]], "relaxed_in": "r²SCAN", "starting_structure": "a calculated one from the Alexandria database"}, "ground_state": {"method": "r²SCAN", "program": "dft", "energy_above_hull_meV_per_atom": 4, "magnetic_order": "none"}, "notes_on_the_results": {"notes": ["Two bands meet at the valence top, to within 5 meV."]}, "run_times": {"this_property": ["r²SCAN single point with band energies (16 atoms, 50 k-points, bands at 32 k-points): 19 s on 4 vCPUs (Intel Xeon).", "r²SCAN single point with band energies, 5 runs (16 atoms, 50 k-points): from 7 s (bands at 188 k-points) to 18 s (bands at 249 k-points) on 16 vCPUs, summing to 56 s.", "BoltzTraP2, band interpolation and Boltzmann transport (16 atoms, 9 bands, 589 irreducible k-points): 16 s on 4 vCPUs (AMD EPYC).", "Together these used 17 vCPU-minutes."]}}